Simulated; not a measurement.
{"formula": "SrB2Se4", "space_group": "P2_1/c", "property": "spin–orbit splittings at the band edges", "method": {"name": "r²SCAN with spin–orbit coupling", "program": "dft", "known_error": "In our tests on 11 semiconductors with no atom heavier than tellurium, r²SCAN's split-off energies were typically 5% under the measured ones (in Carrier and Wei, arXiv:cond-mat/0403409), while its gaps are usually too narrow, and its spin splittings have had only one test against measurement (Sakano et al., arXiv:1205.3005)."}, "notes": ["The bands, and so the gap, were made self-consistent with spin–orbit coupling, with no atom moved.", "The crystal has an inversion, which with time reversal keeps every level twofold, so no band's spins are split.", "The remaining notes are on the crystal's structure and ground state.", "The gap in r²SCAN is typically 20 to 30% too narrow, by our tests."], "caution": "The crystal's structure or ground state is in some doubt; see the notes after the results.", "structure": {"cell": {"a": 6.808, "b": 15.038, "c": 6.51, "beta": 109.96}, "sites": [["Sr", "4e", 0.1873, 0.1034, 0.2906], ["B", "4e", 0.2711, 0.7269, 0.8295], ["B", "4e", 0.4672, 0.5834, 0.5771], ["Se", "4e", 0.0793, 0.7396, 0.0142], ["Se", "4e", 0.2601, 0.006, 0.8588], ["Se", "4e", 0.3751, 0.5973, 0.8446], ["Se", "4e", 0.4646, 0.197, 0.0496]], "relaxed_in": "r²SCAN", "starting_structure": "a guess, made by putting other elements into another crystal's structure, and relaxing or resizing it with learned potentials"}, "values": {"r²SCAN_gap_without_the_coupling_eV": 2.55, "r²SCAN_gap_with_the_coupling_eV": 2.53, "valence_top_at": "Γ", "conduction_bottom_at": "Γ", "valence_spin_splitting_meV": 0, "valence_spin_splitting_coefficient_α_eV_Å": 0, "conduction_spin_splitting_meV": 0, "conduction_spin_splitting_coefficient_α_eV_Å": 0}, "ground_state": {"method": "r²SCAN", "program": "dft", "energy_above_hull_meV_per_atom": 20, "magnetic_order": "none"}, "notes_on_the_results": {"notes": ["Without the coupling, neither edge is a threefold level that lies clear of the other bands, so no split-off energy is given.", "The remaining notes are on the crystal's structure and ground state.", "Another structure of this formula, one from our own calculations in space group Cccm, lies 11 meV per atom below the crystal."]}, "run_times": {"this_property": ["r²SCAN+SOC single point with band energies (28 atoms, 18 k-points, with a search for the band edges over many further k-points): 38 s on 16 vCPUs (AMD EPYC)."]}}